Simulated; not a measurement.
{"formula": "Ag2HgGeS4", "space_group": "I-42m", "property": "doping limits", "method": {"name": "r²SCAN supercells of the charged native defects, at one k-point, corrected for their size, and set against HSE06's band edges", "program": "VASP 6.6.1, with our DFT code for the band edges and the permittivity, and pydefect 0.10.1 for the correction", "known_error": "Where two crystals' limits differed by 0.75 eV or more, the one with the lower value had reached the higher measured carrier density in 26 of 26 p-type pairs, mostly against three oxides, and 36 of 47 n-type ones, and in wide gaps the limits can be too hopeful by 0.7 eV or more."}, "notes": ["A limit is the Fermi level at which the first of these native defects costs nothing, and says nothing of whether a dopant dissolves or is shallow.", "The remaining notes are on the crystal's structure and ground state.", "r²SCAN puts Cu's and Ag's filled d levels too high, so such a compound's gap is typically 0.6 to 1.1 eV too narrow, and can close."], "caution": "Some of these results are doubtful; see the notes after them.", "structure": {"cell": {"a": 5.627, "c": 11.701}, "sites": [["Ag", "4d", 0, 0.5, 0.25], ["Hg", "2a", 0, 0, 0], ["Ge", "2b", 0, 0, 0.5], ["S", "8i", 0.2232, 0.2232, 0.3837]], "relaxed_in": "r²SCAN", "starting_structure": "a calculated one from the Alexandria database"}, "values": {"host_band_gap_eV": 1.23, "p_type_limit_above_valence_band_eV": 0.39, "n_type_limit_below_conduction_band_eV": 0.08, "growth_for_these_limits": "the best for each doping"}, "ground_state": {"method": "r²SCAN", "program": "our DFT code", "energy_above_hull_meV_per_atom": 11, "magnetic_order": "none"}, "notes_on_the_results": {"notes": ["The limits are from vacancies of Ag, Hg, Ge and S; interstitial Ag, Hg, Ge and S; the antisites S on Ag, S on Hg, S on Ge, Ag on S, Hg on S, Hg on Ag, Ge on Ag, Ge on Hg, Ag on Hg, Hg on Ge and Ge on S. Net charges are in brackets, with any spin. With its electrons paired, each is taken at its usual charges, or, if it has none, at growing charges of both signs, up to one that is too great for it, and beyond 4 only as far as its ions' full charges lead. Unpaired electrons are tried where one of those states has a level for them. A listed state needn't be the defect's stable one anywhere in the gap, and at a high charge may include carriers that the host traps beside it. The supercell has 48 atoms, and its images lie 10.6 Å apart. There, at one mean-value k-point, away from Γ, VASP relaxed 63 defect structures with PBEsol, and then, with r²SCAN, each defect's best at each charge that it held. A relaxation stops, often at its first step in the second functional, once it is predicted to gain under 4 meV more in the first or 8 meV in the second, and that gain is counted. One that runs out of steps may have up to 50 meV left. The size correction (after Kumagai and Oba) uses a static permittivity of 10.2 to 15.4 by axis, from our DFT code's perturbation theory with r²SCAN. That functional gives this crystal a direct gap of only 0.55 eV, so the permittivity is a rough one, from a coarse k-mesh that avoids the points of high symmetry.", "Aligned by the mean electrostatic potential, HSE06's valence-band top lies 0.46 eV below r²SCAN's, and its conduction-band bottom 0.23 eV above r²SCAN's, whose gap is 0.54 eV with the supercell's settings. These values leave out spin–orbit coupling, which narrows the ground state's gap by 0.03 eV. The chemical potentials are bounded by the crystal's competing phases, calculated in our DFT code with r²SCAN at 0 K. Any lower form of its own formula is ignored. These energies put the crystal 2 meV per atom above its competing phases of other formulas, which is within the functional's error, so it is taken as level with them, which narrows the chemical potentials' range or fixes them.", "p-type limit: 0.39 eV, counted from the valence-band top into the gap. With the Fermi level there, Hg on Ag (+) costs nothing. This is with chemical potentials, counted from the elements at 0 K, of −0.26 eV for Ag, −0.48 eV for Hg, −1.33 eV for Ge and 0.00 eV for S, in equilibrium with elemental S, solid HgS from the Materials Project, solid Ag₄HgGe₂S₇ from the Materials Project and solid Ag₈GeS₆ from the Materials Project.", "In that growth, with the Fermi level at the valence-band top, the formation energies, in the order in which the donors would pin it, are −0.39 eV for Hg on Ag (+), 0.07 eV for Ge on Ag (3+), 0.27 eV for Ge on Hg (2+), 0.27 eV for interstitial Ag (+), 0.63 eV for the S vacancy (2+), 0.68 eV for Hg on S (2+), 1.14 eV for Ag on S (3+), 0.81 eV for Ge on Ag (2+, spin 1/2), 0.55 eV for S on Ag (+), 1.18 eV for S on Ge (2+), 1.24 eV for interstitial Ge (2+), 1.70 eV for interstitial Hg (2+), 0.94 eV for Ge on Hg (+, spin 1/2), 1.27 eV for Ge on Ag (+), 1.31 eV for Hg on S (+, spin 1/2), 1.40 eV for Ag on S (+), 1.53 eV for S on Ge (+, spin 1/2) and 1.81 eV for interstitial Hg (+, spin 1/2). Hg on Ag (+) has 4 S at 2.59 Å, where Ag had 4 S at 2.54 Å.", "n-type limit: 0.08 eV, counted from the conduction-band bottom into the gap. With the Fermi level there, Ag on Hg (−) costs nothing. By HSE06's edges that is too near the edge to tell whether n-type doping is hindered. This is with chemical potentials, counted from the elements at 0 K, of −0.08 eV for Ag, 0.00 eV for Hg, −0.25 eV for Ge and −0.48 eV for S, in equilibrium with elemental Hg, solid HgS from the Materials Project, solid Ag₄HgGe₂S₇ from the Materials Project and solid GeS₂ from the Materials Project.", "In that growth, with the Fermi level at the conduction-band bottom, the formation energies, in the order in which the acceptors would pin it, are −0.08 eV for Ag on Hg (−), 0.01 eV for the Ag vacancy (−), 0.57 eV for the Hg vacancy (2−), 1.02 eV for the S vacancy (2−), 1.25 eV for Hg on Ge (2−), 1.62 eV for Hg on S (2−), 2.83 eV for Ag on S (3−), 3.97 eV for the Ge vacancy (4−), 1.11 eV for the S vacancy (−, spin 1/2), 2.26 eV for Ge on S (2−), 3.55 eV for the Ge vacancy (3−, spin 1/2), 2.54 eV for Ag on S (2−, spin 1/2), 1.38 eV for Ag on S (−), 1.52 eV for Hg on S (−, spin 1/2), 3.08 eV for interstitial S (2−), 1.59 eV for Ge on S (−, spin 1/2), 1.97 eV for Hg on Ge (−, spin 1/2) and 2.81 eV for interstitial S (−, spin 1/2). Where a defect costs more at a greater charge, by these energies it never takes that charge with the Fermi level in the gap. For Hg on S (4−) there is only a rough estimate from PBEsol, by which it would pin the Fermi level later. Ag on Hg (−) has 4 S at 2.55 Å, where Hg had 4 S at 2.59 Å.", "Interstitial Ge (4+), interstitial Ge (3+), S on Ag (3+), S on Ag (2+), S on Hg (4+), S on Hg (2+), S on Hg (3+), S on Hg (+), Ag on S (2+), Hg on S (4+) and Hg on S (3+) are left out, since each doesn't hold that charge here, and takes electrons from the valence band or from distant atoms. Hg on S (3−) is left out, since it doesn't hold that charge here, and gives electrons to the conduction band or to distant atoms. Whether a defect holds a charge was tested only in PBEsol or r²SCAN, so a state that is left out might be held with the Fermi level between r²SCAN's band edge and HSE06's. Both limits lie beyond r²SCAN's own band edges, so such a state could pin the Fermi level sooner. A hole or an electron in a wide orbital that is made of a band's own states is taken to move with that band's edge from r²SCAN to HSE06. The formation energies above include that change, which is 0.91 eV for interstitial Hg (2+), 0.46 eV for interstitial Hg (+, spin 1/2), 0.23 eV for Ag on S (2−, spin 1/2) and 0.46 eV for Hg on Ge (−, spin 1/2).", "The remaining notes are on the crystal's structure and ground state.", "The crystal lies 11 meV per atom above another structure of this formula, one from the Materials Project in space group Pc."]}, "run_times": {"this_property": ["Our DFT code, HSE06 single point with band energies (8 atoms, 75 k-points, bands at 3 k-points): 53 s on 16 vCPUs (AMD EPYC).", "Our DFT code, r²SCAN single point with band energies (8 atoms, 5×5×5 k-mesh, bands at 4 k-points): 11 s on 4 vCPUs (AMD EPYC).", "Our DFT code, r²SCAN DFPT permittivity and Born charges with their ground state (8 atoms, 75 k-points): 4.5 min on 4 vCPUs (AMD EPYC).", "Our DFT code, r²SCAN DFPT Γ-point phonons with their ground state (8 atoms, 75 k-points): 8.2 min on 16 vCPUs (AMD EPYC).", "pydefect, finite-size charge corrections, 100 runs: 2 to 3 s each on 4 vCPUs, summing to 3.8 min.", "Its runs, timed or not, include those on the perfect crystal, and any on an element, but not those behind its hull of competing phases."]}}